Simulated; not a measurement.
{"formula": "AgRhF6", "space_group": "Fm-3m", "property": "orbital make-up of the electronic states", "method": {"name": "r²SCAN, with Löwdin's projections of the states", "program": "our DFT code", "known_error": "In our tests on 61 crystals, our DFT code and VASP agreed within 0.05 eV on a centre and 1 point on a share nine times in ten, but another choice of orbitals often changes a share by 10 to 60% of itself, and typically moves a centre by 0.1 eV, or by 0.3 for an early metal's d and 0.7 for a metal's p."}, "notes": ["Our DFT code projects the states on free atoms' orbitals, made orthogonal by Löwdin's method, and our own script averages over energy, so counts and shares are approximate.", "A shell's centre is the mean energy of the middle 80% of its filled states, over all its element's atoms, and its marks are the means around their 10% and 90% points. Its count includes its share of the bonds, so a formally empty shell has one too.", "What a shell has below the lowest energy that is counted, as in the 2s bands of N, O and F, is left out, so its count can be short.", "Energies are from the valence-band top, and states are counted down to −12 eV. A shell may have gaps between its marks, so its centre is a mean and needn't be a level. Weight in a distant band can pull a mark far out, and the centre too.", "The shares of the highest filled and the lowest empty state are means over any states that are degenerate with them. Those within 0.3 eV can differ, since a flatter band nearby can outweigh that state.", "The rest of the states lies in shells that aren't named, such as most elements' outer s, or in no orbital, as between the atoms. Most metals' empty p shells aren't projected on, so their neighbours' counts and shares take in part of that weight.", "The remaining notes are on the crystal's structure and ground state.", "r²SCAN can choose the wrong magnetic order, or give one to a crystal that really has none."], "caution": "The crystal's structure or ground state is in some doubt; see the notes after the results.", "values": {"filled_shells": {"Ag 4d": {"electrons_per_atom": 9.7, "centre_eV": -0.98, "lower_mark_eV": -3.2, "upper_mark_eV": -0.2}, "Rh 4d": {"electrons_per_atom": 6.4, "centre_eV": -4.53, "lower_mark_eV": -7.2, "upper_mark_eV": -0.5}, "F 2p": {"electrons_per_atom": 5.5, "centre_eV": -3.82, "lower_mark_eV": -6.3, "upper_mark_eV": -1.9}}, "shares_within_0.3_eV_of_the_valence_band_top_percent": {"Ag 4d": 53, "F 2p": 26, "Rh 4d": 19, "the rest": 2}, "shares_within_0.3_eV_of_the_conduction_band_bottom_percent": {"Rh 4d": 56, "F 2p": 37, "Ag 4d": 5, "the rest": 2}, "shares_of_the_highest_filled_state_percent": {"Ag 4d": 78, "F 2p": 20, "the rest": 2}, "shares_of_the_lowest_empty_state_percent": {"Rh 4d": 61, "F 2p": 37, "the rest": 2}, "other_spins_edge_below_the_valence_band_top_eV": 0.05, "other_spins_edge_above_the_conduction_band_bottom_eV": 1.63, "top_and_bottom_have_opposite_spins": false}, "structure": {"cell": {"a": 8.369}, "sites": [["Ag", "4a", 0, 0, 0], ["Rh", "4b", 0.5, 0.5, 0.5], ["F", "24e", 0.2746, 0, 0]], "relaxed_in": "r²SCAN", "starting_structure": "a calculated one from the Open Quantum Materials Database"}, "ground_state": {"method": "r²SCAN", "program": "our DFT code", "energy_above_hull_meV_per_atom": 63, "magnetic_order": "ferromagnetic", "kind_of_order_is_decided_in_this_method": false}, "notes_on_the_results": {"notes": ["The remaining notes are on the crystal's structure and ground state.", "The crystal lies 63 meV per atom above another structure of this formula, one from Alexandria in space group R-3.", "The magnetic order is undecided, since the lowest states are too close to rank with confidence.", "A distortion to a lower symmetry strains the crystal by up to 1.5%, which is averaged out in the structure that is given.", "Without a U, the gap in r²SCAN of a compound with moments on an open d shell can be several times too narrow.", "The ground state leaves out spin–orbit coupling, which is strong on Rh, and can change or remove the moments, and with them the order and any gap."]}, "run_times": {"this_property": ["Our DFT code, r²SCAN single point with density of states (8 atoms, 6×6×6 k-mesh, 12×12×12 k-mesh for the density of states, spin-polarised): 25 s on 16 vCPUs (AMD EPYC)."]}}